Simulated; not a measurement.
{"formula": "Zr5GaGe3", "space_group": "P6_3/mcm", "property": "relaxed structure and formation energy", "method": {"name": "r²SCAN", "program": "dft", "known_error": "On alloys and other crystals with few anions or none in our tests, it missed measured formation enthalpies by 0.05 eV per atom and volumes by 1.5% on average. Its competing phases and elements may have used any of our builds. Put on one zero, their energies agreed within 0.13 meV per atom in nine of ten, but about one magnetic run in fifty ended in another state."}, "notes": ["A learned potential took the relaxation's first steps, and DFT finished it. No distortion of lower symmetry was looked for, except any that an order of spins or orbitals brings, so the crystal may be unstable against one.", "The hull is built from a list of measured and predicted phases of these elements, in the same method. Most of those were relaxed by a learned potential and then loosely by DFT, which in a few left the potential's cell as it was.", "In our tests the cohesive energies of 22 transition metals missed by 0.4 eV per atom on average, and a compound carries its elements' errors in proportion.", "The states at the Fermi level are averaged over about 0.1 eV.", "A label such as Zr1 counts that element's sites, in the structure's order.", "The formation energy is relative to ω-Zr (lower in r²SCAN than its usual form), α-Ga and diamond Ge.", "Our list of phases has no other structure of this formula, so none was compared."], "values": {"formation_energy_eV_per_atom": -0.832, "energy_above_hull_meV_per_atom": 45, "cohesive_energy_eV_per_atom": 5.6, "band_gap_eV": 0.0, "states_at_fermi_level_per_eV_per_atom": 0.55, "unenhanced_sommerfeld_coefficient_mJ_per_K2_per_mol_of_atoms": 1.3, "density_g_per_cm3": 7.22, "volume_Å3_per_atom": 19.01, "magnetic_order": "none", "dimensions_of_bonding": 3, "is_polar": false, "nearest_neighbours_Å": {"Zr–Ga": 2.69, "Zr–Ge": 2.83, "Zr–Zr": 2.86}, "neighbours": {"Zr1": "8 Zr (2 at 2.86 and 6 at 3.37 Å) and 6 Ge at 2.95 Å", "Zr2": "2 Ga at 2.69 Å, 5 Ge (1 at 2.83, 2 at 2.86 and 2 at 3.00 Å) and 8 Zr (4 at 3.37 and 4 at 3.65 Å)", "Ga": "6 Zr at 2.69 Å and 2 Ga at 2.86 Å", "Ge": "9 Zr at 2.83 to 3.00 Å"}, "shortest_distances_of_other_pairs_Å": {"Ge–Ge": 3.43, "Ga–Ge": 3.51}, "lowest_mixture_of_other_formulas": [{"formula": "Zr3Ge2", "space_group": "P4/mbm", "share_of_atoms": 0.556, "formation_energy_eV_per_atom": -0.894, "structure_is_by_analogy": true}, {"formula": "Zr2GaGe", "space_group": "P2_1/m", "share_of_atoms": 0.444, "formation_energy_eV_per_atom": -0.855, "structure_is_from": "Alexandria"}], "energy_above_that_mixture_meV_per_atom": 45}, "structure": {"cell": {"a": 8.317, "c": 5.711}, "sites": [["Zr", "4d", "1/3", "2/3", 0], ["Zr", "6g", 0.2735, 0, 0.25], ["Ga", "2b", 0, 0, 0], ["Ge", "6g", 0.6144, 0, 0.25]], "relaxed_in": "r²SCAN", "before_relaxation": {"source": "a calculated one from the Open Quantum Materials Database", "space_group": "P6_3/mcm", "cell": {"a": 8.346, "c": 5.722}, "sites": [["Zr", "4d", "1/3", "2/3", 0], ["Zr", "6g", 0.2746, 0, 0.25], ["Ga", "2b", 0, 0, 0], ["Ge", "6g", 0.6142, 0, 0.25]]}}, "notes_on_the_results": {"notes": ["The relaxed crystal is itself among the listed phases, one built by analogy with a form of Zr₅GaSn₃.", "No lower state came from starting with parallel or opposed spins."]}, "run_times": {"relaxation_and_ground_state": ["The learned potential PET-MAD, first guess at the structure, which DFT may not use (18 atoms): 11 s on 4 vCPUs (AMD EPYC).", "r²SCAN single point, 4 runs (18 atoms): from 28 s (150 k-points, light settings) to 52 s (324 k-points) on 4 vCPUs (Intel Xeon), summing to 2.5 min.", "r²SCAN single point, 8 runs (spin-polarised, light settings): from 7 s (18 atoms, 150 k-points) to 74 s (36 atoms, 108 k-points) on 16 vCPUs, summing to 3.2 min.", "r²SCAN relaxation (18 atoms, 175 k-points, 4 steps): 21 s on 16 vCPUs (Intel Xeon).", "r²SCAN single point with band energies (18 atoms, 175 k-points, bands at 78 k-points): 32 s on 16 vCPUs (Intel Xeon).", "Together these used 77 vCPU-minutes."]}}